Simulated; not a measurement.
{"formula": "NaBiO3", "space_group": "R-3", "property": "relaxed structure and formation energy", "method": {"name": "r²SCAN", "program": "dft", "known_error": "On oxides and halides in our tests, it missed measured formation enthalpies by 0.07 eV per atom and volumes by 1% on average. Its competing phases and elements may have used any of our builds. Put on one zero, their energies agreed within 0.13 meV per atom in nine of ten, but about one magnetic run in fifty ended in another state."}, "notes": ["A learned potential took the relaxation's first steps, and DFT finished it. No distortion of lower symmetry was looked for, except any that an order of spins or orbitals brings, so the crystal may be unstable against one.", "The values with spin–orbit coupling rest on a further run, with no atom moved. All the others leave it out. In our tests on four compounds of Pb, formation energies lay 0.12 eV per atom below measured enthalpies on average without the coupling, and 0.03 below with it.", "The hull is built from a list of measured and predicted phases of these elements, in the same method. Most of those were relaxed by a learned potential and then loosely by DFT, which in a few left the potential's cell as it was.", "Without spin–orbit coupling, which lowers free atoms of Tl, Pb, Bi and Po, the cohesive energy is too high.", "The formation energy is relative to bcc Na, rhombohedral Bi and O₂ molecules.", "Our list of phases has no other structure of this formula, so none was compared.", "The gap in r²SCAN is typically 20 to 30% too narrow, by our tests."], "structure": {"cell": {"a": 5.586, "c": 15.893}, "sites": [["Na", "6c", 0, 0, 0.1388], ["Bi", "6c", 0, 0, 0.3433], ["O", "18f", 0.0169, 0.3869, 0.9254]], "relaxed_in": "r²SCAN", "before_relaxation": {"source": "a measured one from the Crystallography Open Database", "space_group": "R-3", "cell": {"a": 5.567, "c": 15.989}, "sites": [["Na", "6c", 0, 0, 0.1446], ["Bi", "6c", 0, 0, 0.3428], ["O", "18f", 0.0174, 0.3888, 0.9256]]}}, "values": {"formation_energy_eV_per_atom": -1.276, "energy_above_hull_meV_per_atom": 0, "cohesive_energy_eV_per_atom": 3.65, "band_gap_eV": 1.72, "gap_is_direct": false, "least_direct_gap_eV": 1.85, "density_g_per_cm3": 6.49, "volume_Å3_per_atom": 14.32, "magnetic_order": "none", "formation_energy_with_spin_orbit_eV_per_atom": -1.186, "band_gap_with_spin_orbit_eV": 1.75, "least_direct_gap_with_spin_orbit_eV": 1.88, "dimensions_of_bonding": 3, "is_polar": false, "nearest_neighbours_Å": {"Bi–O": 2.09, "Na–O": 2.35}, "neighbours": {"Na": "6 O (3 at 2.35 and 3 at 2.54 Å) [NaO₆ octahedron, angles 70 to 103°]", "Bi": "6 O (3 at 2.09 and 3 at 2.15 Å) [BiO₆ octahedron, angles 80 to 98°]", "O": "2 Bi at 2.09 and 2.15 Å and 2 Na at 2.35 and 2.54 Å"}, "shortest_distances_of_other_pairs_Å": {"Bi–Bi": 3.24, "Na–Bi": 3.25, "Na–Na": 3.34}, "lowest_mixture_of_other_formulas": [{"formula": "Na3BiO4", "space_group": "P2/c", "share_of_atoms": 0.533, "formation_energy_eV_per_atom": -1.527, "structure_is_from": "the Materials Project"}, {"formula": "BiO2", "space_group": "C2/c", "share_of_atoms": 0.4, "formation_energy_eV_per_atom": -1.1, "structure_is_from": "the Materials Project"}, {"formula": "O2", "space_group": "C2/m", "share_of_atoms": 0.067, "formation_energy_eV_per_atom": -0.028, "structure_is_from": "the Materials Project"}], "energy_above_that_mixture_meV_per_atom": -20}, "measured": ["Measured at an unlisted temperature: a = 5.567 Å and c = 15.989 Å (Kumada et al., Materials Research Bulletin 35, 2397, 2000; COD 1526788). The relaxed volume is 0.1% larger. In the measured cell, the relaxed fractional coordinates put every atom within 0.10 Å of its measured place.", "The measured optical gap is 2.6 eV, at an unstated temperature, taken here to be of the form with space group R-3 (quoted by Zhou and Zhao, 2016).", "Measured: band gap 2.62 eV.", "Measured: density 6.5 g/cm³ (given as relative density).", "Measured: volume 14.30 Å³/atom (diffraction)."], "notes_on_the_results": {"notes": ["Through its 6 O, Na shares a face with 1 Bi, edges with 3 Na, and corners with 9 Bi. Through its 6 O, Bi shares a face with 1 Na, edges with 3 Bi, and corners with 9 Na.", "The relaxed crystal is itself among the listed phases, one from the Materials Project, and the Materials Project or the COD lists a sample in its space group.", "No moments survive from a start with parallel spins.", "The band gap is indirect, from a point near k = (0.55, −0.37, 0.37) to Γ. The least direct gap lies at Γ. Here k is in the reciprocal axes of the conventional cell."]}, "run_times": {"relaxation_and_ground_state": ["r²SCAN single point, 3 runs (10 atoms): from 4 s (50 k-points) to 9 s (320 k-points) on 4 vCPUs (Intel Xeon), summing to 20 s.", "r²SCAN relaxation (10 atoms, 4×4×4 k-mesh, 5 steps): 6 s on 4 vCPUs (Intel Xeon).", "r²SCAN single point with band energies, 2 runs (10 atoms, 4×4×4 k-mesh): 7 s (bands at 41 k-points) and 9 s (bands at 89 k-points) on 4 vCPUs (Intel Xeon).", "r²SCAN+SOC single point with band energies (10 atoms, 50 k-points, bands at 10 k-points): 7 s on 4 vCPUs (Intel Xeon).", "Together these used 3.3 vCPU-minutes."]}}